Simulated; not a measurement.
{"formula": "Y5Sc4Pd4", "space_group": "I4/m", "property": "magnetic ground state among collinear orders", "method": {"name": "r²SCAN", "program": "dft", "known_error": "On metals with no moment on V to Ni or in an f shell in our tests, it told rightly whether a magnet has a net moment or is an antiferromagnet in 4 of 7, gave moments to 7 of 18 that have no magnetic order, and made weak magnets' moments several times too large. Its competing phases and elements may have used any of our builds. Put on one zero, their energies agreed within 0.13 meV per atom in nine of ten, but about one magnetic run in fifty ended in another state."}, "notes": ["The moments are spins alone, and a site's is that within a sphere whose radius is about 0.4 of its atom's shortest bond.", "A label such as Y2 counts that element's sites, in the structure's order."], "caution": "Some of these results are doubtful; see the notes after them.", "values": {"magnetic_order": "antiferromagnetic", "kind_of_order_is_decided_in_this_method": true, "net_moment_μB_per_formula_unit": 0.0, "site_moments_μB": {"Y2": [0.07, -0.07, 0.03, -0.03], "Sc": [0.12, -0.12], "Pd": [0.03, -0.03]}, "list_of_orders": [{"order": "the ground state's order (spins opposed in half of the Sc–Sc pairs at 3.23 Å, none at 3.72 Å, all at 3.73 Å and all at 5.93 Å)", "energy_meV_per_magnetic_atom": -8.6}, {"order": "spins opposed in none of the Sc–Sc pairs at 3.72 Å, all at 3.73 Å and all at 5.93 Å", "energy_meV_per_magnetic_atom": -5.4}, {"order": "spins opposed in none of the Sc–Sc pairs at 3.23 Å, none at 3.72 Å, none at 3.73 Å and all at 5.93 Å (0.2 μB on Sc)", "energy_meV_per_magnetic_atom": -1.3}, {"order": "spins opposed in none of the Sc–Sc pairs at 3.72 Å, all at 3.73 Å and none at 5.93 Å", "energy_meV_per_magnetic_atom": -0.7}, {"order": "parallel spins", "energy_meV_per_magnetic_atom": 0}]}, "structure": {"cell": {"a": 13.014, "c": 3.708}, "sites": [["Y", "2a", 0, 0, 0], ["Y", "8h", 0.3021, 0.3671, 0], ["Sc", "8h", 0.1227, 0.5742, 0], ["Pd", "8h", 0.0446, 0.2335, 0]], "relaxed_in": "r²SCAN", "starting_structure": "a calculated one from the Alexandria database"}, "ground_state": {"method": "r²SCAN", "program": "dft", "energy_above_hull_meV_per_atom": 57}, "notes_on_the_results": {"notes": ["By their coarse meshes of k-points, the list's energies can be several meV off.", "Spins are opposed in half of the Sc–Sc pairs at 3.23 Å and in none of the Sc–Y2 pairs at 3.50 Å. DFT often gives a metal weak moments that the real one lacks, so this one's may not be real.", "This is the lowest state found from ten collinear starts. The list's distances and energies, per magnetic atom, are from rougher runs with fewer k-points, on the structure relaxed from parallel spins. With the two compared states relaxed and with the full k-points, this state lies 9.6 meV per magnetic atom below parallel spins. The list leaves out the state without moments, which lies at +14.1. The atoms that count as magnetic here are 2/5 of the Y and all of the Sc.", "In its magnetic order, a distortion shifts atoms by up to 0.04 Å, which is averaged out in the structure that is given."]}}